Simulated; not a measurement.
{"formula": "Pb(SH)Br", "space_group": "C2/m", "property": "band gap", "method": {"name": "HSE06, without phonons or spin–orbit coupling, but for the values that name the coupling", "program": "dft", "known_error": "In our tests on ten halides of Tl or Pb, HSE06 without spin–orbit coupling missed the measured gap by 0.3 eV on average, either way."}, "notes": ["HSE06's band edges were sought on its k-mesh, at points where the ground state's bands lie at or near their edges, and where its own levels pointed to a narrower gap. So a place that symmetry doesn't fix is usually taken from those bands, and is only rough.", "The change that spin–orbit coupling makes to the gap is from HSE06 made self-consistent with it.", "In our tests on five halides of Tl or Pb, HSE06's gap with the coupling was 0.4 to 1.0 eV narrower than the measured one.", "Coordinates of k are in the reciprocal axes of the conventional cell."], "structure": {"cell": {"a": 11.459, "b": 4.27, "c": 8.615, "beta": 117.42}, "sites": [["Pb", "4i", 0.1787, 0, 0.2031], ["H", "4i", 0.0839, 0, 0.632], ["S", "4i", 0.1783, 0, 0.5804], ["Br", "4i", 0.4098, 0, 0.1291]], "relaxed_in": "r²SCAN+rVV10", "starting_structure": "a calculated one, made by putting other elements into a structure from the Materials Project or the Crystallography Open Database and relaxing it with the learned potential PET-OMat"}, "values": {"band_gap_eV": 2.86, "gap_type": "indirect", "valence_top_at": "near k = (0.56, 0.13, 0.19)", "conduction_bottom_at": "zone-boundary point k = (1, 0, 0)", "least_direct_gap_eV": 3.1, "least_direct_gap_at": "near k = (0.92, 0, 0.08)", "band_gap_with_spin_orbit_eV": 2.54, "least_direct_gap_with_spin_orbit_eV": 2.76}, "ground_state": {"method": "r²SCAN+rVV10", "program": "dft", "energy_above_hull_meV_per_atom": 7, "band_gap_eV": 2.43, "band_gap_with_spin_orbit_eV": 2.1, "magnetic_order": "none"}, "run_times": {"this_property": ["HSE06 single point with band energies, 2 runs (8 atoms): 7 s (60 k-points, bands at 5 k-points) and 7 s (24 k-points, bands at 3 k-points) on 16 vCPUs (AMD EPYC).", "HSE06+SOC single point with band energies (8 atoms, 24 k-points, bands at 3 k-points): 84 s on 16 vCPUs (Intel Xeon).", "Together these used 26 vCPU-minutes."]}}